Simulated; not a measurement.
{"formula": "CaZr2F11", "space_group": "Ibam", "property": "plasma frequency and Fermi velocity", "method": {"name": "r²SCAN", "program": "The DFT code and BoltzTraP2 26.3.1", "known_error": "In our tests on 28 metals, its plasma frequencies missed the measured ones by 13% in the median and were mostly too high, most of all in the magnets Fe and FeSn, at 1.7 and 2.6 times the measured."}, "notes": ["BoltzTraP2 interpolated the bands from 4508 irreducible k-points. The sums over the Fermi surface are at 300 K, without spin–orbit coupling. The plasma frequency is Drude's, unscreened. All electrons are taken to have one mean free path λ, which isn't calculated. Correlations that make electrons heavier are left out.", "These are the figures of the magnetic order that is given, and can change much with that order.", "The remaining notes are on the crystal's structure and ground state.", "r²SCAN can give a metal moments that are too large, or that the real one lacks, and can choose the wrong order."], "caution": "The crystal's structure or ground state is in some doubt; see the notes after the results.", "values": {"plasma_frequency_eV": 0.5, "rms_fermi_velocity_1e5_m_per_s": 0.42, "resistivity_times_mean_free_path_1e-16_ohm_m2": 92.6, "lowest_plasma_frequency_eV": 0.44, "highest_plasma_frequency_eV": 0.52, "resistivity_times_mean_free_path_along_best_axis_1e-16_ohm_m2": 74.7, "resistivity_times_mean_free_path_along_worst_axis_1e-16_ohm_m2": 116, "spin_polarisation_of_current_percent": -100}, "structure": {"cell": {"a": 7.83, "b": 10.101, "c": 10.684}, "sites": [["Ca", "4a", 0, 0, 0.25], ["Zr", "8j", 0.137, 0.3197, 0], ["F", "4d", 0.5, 0, 0], ["F", "8j", 0.1268, 0.7172, 0], ["F", "16k", 0.1036, 0.182, 0.1365], ["F", "16k", 0.2347, 0.0788, 0.3676]], "relaxed_in": "r²SCAN", "starting_structure": "a calculated one from the Alexandria database"}, "ground_state": {"method": "r²SCAN", "program": "dft", "energy_above_hull_meV_per_atom": 98, "magnetic_order": "ferromagnetic", "kind_of_order_is_decided_in_this_method": false}, "notes_on_the_results": {"notes": ["The plasma frequency is 0.52 eV along a, 0.52 along c and 0.44 along b, with a root mean square of 0.50.", "The resistivity times λ is 74.7 × 10⁻¹⁶ Ω m² along c, 96.5 along a and 116 along b, with a harmonic mean of 92.6.", "The mean plasma frequency is 0.00 eV for the majority spin and 0.50 eV for the minority spin, which add in squares. In these sums the two spins have 0.00 and 0.81 states per eV and atom. With one relaxation time, the current's spin polarisation is 100%, in favour of the minority spin.", "The remaining notes are on the crystal's structure and ground state.", "The magnetic order is undecided, since a rougher run with opposed spins, which are slight within the atomic spheres, ended near or below parallel spins and wasn't followed up.", "The ground state's Fermi level lies about 0.1 eV below a gap of about 6.6 eV, with 2 holes between them for every 28 atoms. The crystal's carriers and moments are those of holes in its anions' p bands. A functional without exact exchange spreads such holes too far, and so can a hybrid on the same symmetric structure. A real crystal would probably trap them, on single anions or in bonds between two, and not be a magnetic metal."]}, "run_times": {"this_property": ["r²SCAN single point with band energies, 30 runs (28 atoms, 256 k-points, spin-polarised): from 42 s (bands at 38 k-points) to 1.8 min (bands at 320 k-points) on 16 vCPUs (AMD EPYC), summing to 38 min.", "BoltzTraP2, band interpolation and Boltzmann transport, 5 runs (28 atoms): from 4 s (24 bands, 244 irreducible k-points) to 17 s (24 bands, 1,493 irreducible k-points) on 4 vCPUs (AMD EPYC), summing to 39 s.", "BoltzTraP2, band interpolation and Boltzmann transport (28 atoms, 24 bands, 4,508 irreducible k-points): 81 s on 32 vCPUs (AMD EPYC).", "Together these used 11 vCPU-hours."]}}